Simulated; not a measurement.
{"formula": "GaSb", "space_group": "F-43m", "property": "a dopant's or impurity's charge states, levels and formation energy", "of": {"defect": "interstitial F"}, "series": ["Guests between the atoms in GaSb (F-43m)", "F between the atoms in different crystals"], "results": {"r²SCAN+rVV10": {"method": {"name": "r²SCAN+rVV10 supercell at one k-point, searched from several starting structures in PBEsol, corrected for its size, and set against HSE06's band edges, with the energies of the states that are stable or nearly so from a larger supercell of 128 atoms at four k-points", "program": "VASP 6.6.1 for the supercells and the alignment of the band edges, and our DFT code for the host's permittivities, gap in HSE06 and competing phases, with our own scripts for the search, the relaxations and the size correction", "known_error": "As it's run here, against 10 measured levels of interstitials (all in Si or Ge), this method was 0.08 eV off on average, or 7% of the gap (18% at worst), where guessing mid-gap is 27% off. Any that it didn't find in the gap (2) count as at its edge. That passed our mark. The tests of the method as it's run here weren't blind: the calculation, and our rules for which values count, were refined after results on those cases had been seen, though nothing was fitted to them. Formation energies were checked only for 8 interstitial 3d metals in Si, and were 0.43 eV (16%) from measured ones on average, and mostly too low.", "formation_energies": "They are VASP's, all raised by 0.05 eV, which is our DFT code's difference from it on single points at a charge of −1, each with its own elements. That is because VASP's PAW files here are lighter."}, "values": {"host_band_gap_in_HSE06_eV": 0.88, "stable_charges": [1, -1], "further_charges_may_be_stable": true, "transition_levels": [{"charges": "+1/-1", "above_valence_band_eV": 0.06, "below_conduction_band_eV": 0.82}], "formation_energy_with_fermi_level_at_valence_band_top_eV": {"+1": 1.61, "-1": 1.72}, "formation_energy_with_fermi_level_in_mid_gap_eV": 1.28, "growth_for_these_energies": {"favours_the_defect": "most", "chemical_potentials_from_elements_at_0_K_eV": {"F": -3.79}, "in_equilibrium_with": ["elemental Sb", "solid GaF₃ from the Materials Project"]}}, "bader_charges": {"method": "Bader's partition of r²SCAN+rVV10's density in our DFT code, on VASP's structures and spins, in units of e. They are usually much smaller than formal charges.", "by_the_cell's_charge": {"+1": {"guest": -0.79, "nearest_neighbours": [{"element": "Ga", "count": 1, "mean_charge": 0.67, "in_the_perfect_crystal": 0.37}, {"element": "Sb", "count": 1, "mean_charge": 0.18, "in_the_perfect_crystal": -0.37}]}, "−1": {"guest": -0.85, "nearest_neighbours": [{"element": "Ga", "count": 2, "mean_charge": 0.59, "in_the_perfect_crystal": 0.37}]}}}, "second_code": {"method": "Our DFT code repeated the stable states in r²SCAN+rVV10 as single points on VASP's structures and spins, with its own PAW files and its own energies of the elements. It then searched each for a lower electronic state, with the spin free and the atoms held. The structures, the band edges, any change in a larger supercell and any hydrogen-like estimate are taken from the first calculation, so those aren't checked.", "levels_above_valence_band": {"(+1/−1)": {"VASP_eV": 0.06, "dft_eV": 0.06, "difference_as_percent_of_the_gap": 0.9}}, "formation_energy_from_the_elements_in_mid_gap": {"VASP_eV": -2.57, "dft_eV": -2.52, "difference_as_percent": 2.0}, "search_by_charge": {"+1": "It found no state more than 0.05 eV lower.", "−1": "It found no state more than 0.05 eV lower."}}}, "HSE06": {"method": {"name": "HSE06 supercell at one k-point, with the atoms relaxed from where r²SCAN+rVV10 left them after a search in PBEsol, and corrected for its size, with r²SCAN+rVV10's changes of energy in a larger supercell of 128 atoms at four k-points", "program": "Our DFT code, after the semilocal runs in VASP 6.6.1, with our own scripts for the search, the relaxations and the size correction", "known_error": "As it's run here, against 9 measured levels of interstitials (all in Si or Ge), this method was 0.13 eV off on average, or 12% of the gap (28% at worst), where guessing mid-gap is 26% off. Any that it didn't find in the gap (2) count as at its edge. That missed our pass mark, since it lacked over a fifth of the levels. It gave no value for 1 more. The tests of the method as it's run here weren't blind: the calculation, and our rules for which values count, were refined after results on those cases had been seen, though nothing was fitted to them."}, "values": {"host_band_gap_eV": 0.88, "stable_charges": [1, -1], "further_charges_may_be_stable": true, "transition_levels": [{"charges": "+1/-1", "above_valence_band_eV": 0.07, "below_conduction_band_eV": 0.81}]}}, "DD-RSH-CAM": {"method": {"name": "DD-RSH-CAM supercell at one k-point, with the atoms relaxed from where r²SCAN+rVV10 left them after a search in PBEsol, and corrected for its size, with r²SCAN+rVV10's changes of energy in a larger supercell of 128 atoms at four k-points", "program": "Our DFT code, after the semilocal runs in VASP 6.6.1, with our own scripts for the search, the relaxations and the size correction", "known_error": "As it's run here, against 9 measured levels of interstitials (all in Si or Ge), this method was 0.23 eV off on average, or 20% of the gap (54% at worst), and mostly too high, where guessing mid-gap is 26% off. Any that it didn't find in the gap (2) count as at its edge. That missed our pass mark, since it lacked over a fifth of the levels. It gave no value for 1 more. The tests of the method as it's run here weren't blind: the calculation, and our rules for which values count, were refined after results on those cases had been seen, though nothing was fitted to them."}, "values": {"host_band_gap_eV": 1.01, "stable_charges": [1, -1], "further_charges_may_be_stable": true, "transition_levels": [{"charges": "+1/-1", "above_valence_band_eV": 0.05, "below_conduction_band_eV": 0.97}]}}}, "agreement": "The functionals r²SCAN+rVV10, HSE06 and DD-RSH-CAM agree that this defect can turn positive (a donor level) or negative (an acceptor level), and that it is stable at a charge of +1 and −1. A level counts here however deep it is, and needn't dope the crystal. Further charges may be stable in each. The one level that can be compared is (+1/−1): r²SCAN+rVV10, HSE06 and DD-RSH-CAM put it 7%, 8% and 5% of the way up their gaps, and differ by 3% of the gap. These results aren't independent: the hybrids start from r²SCAN+rVV10's structures and spins, or from each other's, and try no other charge, and r²SCAN+rVV10 takes HSE06's band edges.", "formation_energy_from_the_elements_in_mid_gap": {"about": "The guest comes from its element at 0 K, and any atom that it replaces returns to its own, so no compound limits their chemical potentials. The Fermi level is in the middle of HSE06's gap, and each method has its own lowest charge there. The elements have r²SCAN's structures and magnetic orders in each method, but for weak moments and moves worth under 0.05 eV, and any change that r²SCAN found in a larger supercell is added in each. Unless it's noted otherwise, the r²SCAN and rev-vdW-DF2 values are VASP's, shifted by our DFT code's difference from it on single points in r²SCAN. The HSE06 value comes from the same code and supercells as its levels, with no dispersion forces. The rev-vdW-DF2 value comes from single points in VASP on r²SCAN's structures and spins, at each charge within 0.5 eV of the lowest in r²SCAN. HSE06's and rev-vdW-DF2's formation energies haven't been checked against measurements.", "r²SCAN+rVV10": {"program": "VASP, shifted towards our DFT code", "charge": -1, "energy_eV": -2.52}, "HSE06": {"program": "our DFT code", "charge": -1, "energy_eV": -2.16, "by_charge_with_fermi_level_at_valence_band_top_eV": {"+1": -1.86, "−1": -1.72}}, "rev-vdW-DF2": {"program": "VASP, shifted towards our DFT code", "charge": -1, "energy_eV": -2.46}, "agreement": {"on_the_sign": "they agree", "spread_eV": 0.36, "spread_as_percent_of_the_mean_size": 15}}, "explaining_quantities": {"about": "These are for the first supercell, and the charges that came out stable, except those whose energy is only an estimate. Each functional relaxes from the last one's structure, and stops once it's predicted to gain under 8 meV more (16 in r²SCAN, after its first step), so distances may be a few hundredths of an Å off its own minimum, or still the last one's. One k-point can split bonds that should be equal, by as much as 6% for a soft centre in a narrow gap, and so a splitting of that size doesn't show a real distortion. A guest's move off its site may be false too. Orbitals are Kohn–Sham ones at the supercell's one k-point, which misses the band edges, and count from that functional's own valence-band top with no correction for the cell's charge, so they aren't transition levels. The nearest atoms needn't all be bonded.", "host_band_edges_on_r²SCAN+rVV10's_structure_with_the_mean_potentials_aligned": {"r²SCAN+rVV10": {"valence_band_top_eV": 0.0, "conduction_band_bottom_eV": 0.5}, "HSE06": {"valence_band_top_eV": -0.2, "conduction_band_bottom_eV": 0.67}}, "host_static_permittivity_in_r²SCAN_principal_values": [16.3, 16.3, 16.3], "r²SCAN+rVV10": {"moments_and_shares": "within VASP's atomic spheres", "by_charge": {"+1": {"nearest_atoms_Å": {"Ga": [1.95, 3.23], "Sb": [2.17, 3.05]}, "largest_move_of_a_host_atom_Å": 0.59, "the_cell's_moment_μB": 0, "highest_filled_orbital": {"eV": -0.33, "percent_on_the_guest": 1}, "lowest_empty_orbital": {"eV": 1.02, "percent_on_the_guest": 9}}, "-1": {"nearest_atoms_Å": {"Ga": [2.19, 2.26, 2.72, 2.77]}, "largest_move_of_a_host_atom_Å": 0.36, "the_cell's_moment_μB": 0, "highest_filled_orbital": {"eV": -0.13, "percent_on_the_guest": 0}, "lowest_empty_orbital": {"eV": 1.23, "percent_on_the_guest": 0}}}}, "HSE06": {"moments_and_shares": "Hirshfeld's and Voronoi's, in our DFT code", "by_charge": {"+1": {"nearest_atoms_Å": {"Ga": [1.94, 3.3], "Sb": [2.13, 3.08]}, "largest_move_of_a_host_atom_Å": 0.62, "the_cell's_moment_μB": 0, "highest_filled_orbital": {"eV": -0.37, "percent_on_the_guest": 1}, "lowest_empty_orbital": {"eV": 1.39, "percent_on_the_guest": 7}}, "-1": {"no_atom_moved_in_this_functional": true, "nearest_atoms_Å": {"Ga": [2.19, 2.26, 2.72, 2.77]}, "largest_move_of_a_host_atom_Å": 0.36, "the_cell's_moment_μB": 0, "highest_filled_orbital": {"eV": -0.19, "percent_on_the_guest": 0}, "lowest_empty_orbital": {"eV": 1.64, "percent_on_the_guest": 0}}}}, "DD-RSH-CAM": {"moments_and_shares": "Hirshfeld's and Voronoi's, in our DFT code", "by_charge": {"+1": {"nearest_atoms_Å": {"Ga": [1.9, 3.29], "Sb": [2.09, 3.12]}, "largest_move_of_a_host_atom_Å": 0.6, "the_cell's_moment_μB": 0, "highest_filled_orbital": {"eV": -0.35, "percent_on_the_guest": 1}, "lowest_empty_orbital": {"eV": 1.38, "percent_on_the_guest": 6}}, "-1": {"nearest_atoms_Å": {"Ga": [2.18, 2.26, 2.72, 2.78]}, "largest_move_of_a_host_atom_Å": 0.36, "the_cell's_moment_μB": 0, "highest_filled_orbital": {"eV": -0.16, "percent_on_the_guest": 0}, "lowest_empty_orbital": {"eV": 1.64, "percent_on_the_guest": 0}}}}}, "structure": {"host": {"relaxed_in": "r²SCAN+rVV10", "relaxed_by": "our DFT code", "cell": {"a": 6.105}, "sites": [["Ga", "4a", 0, 0, 0], ["Sb", "4c", 0.25, 0.25, 0.25]], "starting_structure": "a calculated one from the Materials Project"}, "defect_in_r²SCAN+rVV10": {"supercell_vectors_Å": [[9.157, 0.0, -9.157], [0.0, 9.157, -9.157], [9.157, 9.157, 0.0]], "the_16_nearest_atoms_from_the_guest_by_charge_Å": {"+1": [["Ga", 0.79, 1.64, -0.7], ["Sb", -1.47, -0.27, 1.56], ["Sb", 2.2, -0.05, -2.11], ["Ga", -2.76, -1.65, -0.29], ["Ga", 0.4, -1.63, 2.86], ["Sb", -1.06, -3.01, -1.79], ["Sb", -1.12, 2.95, -1.87], ["Sb", 1.89, -3.0, 1.16], ["Sb", 1.95, 2.94, 1.22], ["Ga", 0.45, -1.55, -3.4], ["Ga", 3.51, -1.54, -0.36], ["Ga", -2.6, 1.8, 2.7], ["Ga", -2.62, 1.42, -3.41], ["Sb", -4.16, -0.06, -1.86], ["Ga", 0.43, -4.62, -0.32], ["Ga", 3.51, 1.42, 2.72]], "-1": [["Ga", 1.31, 1.19, 1.29], ["Ga", -1.33, 1.22, -1.36], ["Ga", -1.52, -1.66, 1.51], ["Ga", 1.55, -1.69, -1.56], ["Sb", 0.0, 3.05, -0.03], ["Sb", -0.03, -0.17, 3.09], ["Sb", -3.1, -0.17, 0.01], ["Sb", 3.1, -0.18, -0.06], ["Sb", 0.04, -0.17, -3.11], ["Sb", 0.01, -3.18, -0.02], ["Ga", -1.54, 4.49, 1.52], ["Sb", 2.95, 2.77, 2.92], ["Ga", 1.55, 4.49, -1.57], ["Ga", -1.52, 1.38, 4.58], ["Ga", -4.6, 1.39, 1.5], ["Ga", 4.6, 1.38, -1.55]]}}}, "notes": {"on all the methods": ["Charges from +1 to −1 were calculated, in a supercell of 54 atoms whose images lie 12.9 Å apart. There, at one mean-value k-point, away from Γ, VASP relaxed 40 defect structures with PBEsol, and then, with r²SCAN+rVV10, the best at each charge that the defect held. A relaxation stops, often at its first step in the second functional, once it is predicted to gain under 4 meV more in the first or 8 meV in the second (16 after its first step), and that gain is counted. One that runs out of steps may have up to 50 meV left. The size correction (after Kumagai and Oba) uses a static permittivity of 16.3. Across a direct gap of only 0.53 eV that permittivity may be too large, and so the correction too small. Of the structures in PBEsol, 24 began from random places, at charges of +1 and −1, and six of these came to no usable end. Where PBEsol left other forms near the best there, the lowest few were relaxed in r²SCAN+rVV10 too. Last, four in PBEsol began from the best structure of a nearby charge. That stage found no clearly lower state that is counted. Since the first supercell's size can decide between close structures, four more of them, at charges of +1 and −1, were relaxed in r²SCAN+rVV10 in a larger one too. No clearly lower state came of that.", "The level (+1/−1) lies so near the valence-band top that the charge +1 may not be stable.", "Only its likeliest places and some random ones were calculated, so a lower one may have been missed.", "A guest that takes a host atom's site, and leaves that atom between the others, can count as this defect too, but the search often misses such forms. The values aren't compared with those of the two as separate defects, which may cost less.", "Only the nearest neighbours are listed, so longer bonds may be left out.", "Every value leaves out spin–orbit coupling, which in r²SCAN+rVV10 narrows the host's gap by 0.22 eV (42%).", "The host was relaxed with its symmetry kept. On a coarser k-mesh that both codes took, VASP's gap with the supercell's PAW files differs from our DFT code's in HSE06 by +0.007 eV (+0.8%), and in DD-RSH-CAM by +0.060 eV (+5.9%). The conduction-band bottom is set by our DFT code's gap, so depths below it from VASP's cells would change by as much against VASP's own.", "DD-RSH-CAM's share of exact exchange comes from the electronic permittivity in r²SCAN, and wasn't made self-consistent. Fitted to the screening in the random-phase approximation on r²SCAN's bands, its inverse range is 1.16 Å⁻¹.", "The search can still miss a lower structure. In 91 settled defects of a random sample, twelve further random starting structures at each charge that they held lowered the least energy at some Fermi level by over 0.1 eV in 11, in r²SCAN's first supercell. The median of those falls was 0.4 eV (17% of the gap), and the largest 1.9 eV. Counting unstable charges too, 27 of 424 states fell by over 0.1 eV. This record's values include no such further random structures.", "To scale any error here, 0.1 eV is 11% of this crystal's gap in HSE06. The tests and other runs of ours that the methods' notes cite mostly used earlier builds of the programs."], "on r²SCAN+rVV10": ["Aligned by the mean electrostatic potential, HSE06's valence-band top lies 0.20 eV below r²SCAN+rVV10's, and its conduction-band bottom 0.18 eV above r²SCAN+rVV10's, whose gap is 0.50 eV with the supercell's settings. Unless it is said below, a deep level stays put while those edges move, so its depth changes by that edge's shift.", "With r²SCAN+rVV10, VASP also relaxed the states that are stable or nearly so in a larger supercell, of 128 atoms whose images lie 17.3 Å apart, and corrected them likewise. That changed their energies by +0.38 eV at +1, +0.09 eV at 0 and +0.04 eV at −1. In that cell they and the perfect crystal were last relaxed with four k-points in place of one, which by itself changed their energies by up to 0.18 eV. But at 0 the run with four can't be used, as it didn't finish, moved the far atoms too or brought one of the defect's levels into a band. So the energy there is less sure, and takes that change from the nearest charge that has its own. The results include those changes, while the structures are the first cell's. Any other charge takes the change of the nearest one that was repeated. Counting from the valence-band top, the first cell alone gave (+1/−1) at 0.23 eV. A still larger cell might move (+1/−1) by up to as much again, either way.", "The level (+1/−1) takes more than one electron at once, but there the charge 0 lies 0.04 eV higher by a hydrogen-like estimate, so near that a negative U isn't shown.", "At a charge of −1, it has 2 Ga at 2.19 to 2.26 Å. At a charge of +1, it has 1 Ga at 1.95 Å and 1 Sb at 2.17 Å.", "From its element at 0 K, whatever else that would form, it costs 3.79 eV less.", "F₂ is taken as no richer than at 1000 K and 1 bar, and all else is at 0 K.", "The chemical potentials rest on energies at 0 K in r²SCAN+rVV10, by our DFT code, of the elements, the host and any competing phases, each relaxed within its symmetry and searched for lower magnetic states in small cells. Those phases were picked from lists of known and predicted crystals by earlier calculations and learned potentials' estimates, so one may have been missed. Unmeasured cells that seem to be only the host with a little of the guest weren't counted."], "on HSE06": ["Our DFT code then relaxed the perfect cell and three of the defect's structures in HSE06, on the same lattice but without dispersion forces. The perfect cell's atoms hardly moved. The valence-band top is the perfect cell's highest level, moved by HSE06's step from its k-point to the true top, and the gap of 0.9 eV is HSE06's by our DFT code.", "At each structure's end our DFT code searched for a lower electronic state, with the net spin free. The atoms were held in that search, so it can miss a state that is lower only once they have moved. For the states that count it found none more than 0.03 eV lower.", "With r²SCAN+rVV10, VASP also relaxed the states that are stable or nearly so in a larger supercell, of 128 atoms whose images lie 17.3 Å apart, and corrected them likewise. That changed their energies by +0.38 eV at +1, +0.09 eV at 0 and +0.04 eV at −1. In that cell they and the perfect crystal were last relaxed with four k-points in place of one, which by itself changed their energies by up to 0.18 eV. But at 0 the run with four can't be used, as it didn't finish, moved the far atoms too or brought one of the defect's levels into a band. So the energy there is less sure, and takes that change from the nearest charge that has its own. HSE06 wasn't run in that cell, and its energies at those charges are given the same changes. A still larger cell might move a level by up to as much again, either way. Any other charge takes the change of the nearest one that was repeated.", "As the Fermi level rises through the gap, the defect's charge goes from +1 to −1. (+1/−1) lies 0.07 eV above the valence-band top and 0.81 eV below the conduction-band bottom. It takes more than one electron at once, but there the charge 0 lies 0.06 eV higher by a hydrogen-like estimate, so near that a negative U isn't shown.", "Counting from the valence-band top, the study from r²SCAN+rVV10's energies, in the same gap, has (+1/−1) at 0.05 eV.", "At a charge of −1, it has 2 Ga at 2.19 to 2.26 Å. At a charge of +1, it has 1 Ga at 1.94 Å and 1 Sb at 2.13 Å.", "The defect's own relaxation in HSE06 gained 0.05 eV at +1, 0.02 eV at 0 and 0.00 eV at −1."], "on DD-RSH-CAM": ["Our DFT code then relaxed the perfect cell and three of the defect's structures in DD-RSH-CAM, on the same lattice but without dispersion forces. The perfect cell's atoms hardly moved. The valence-band top is the perfect cell's highest level, moved by DD-RSH-CAM's step from its k-point to the true top, and the gap of 1.0 eV is DD-RSH-CAM's by our DFT code. DD-RSH-CAM's share of exact exchange falls from 100% at short range to 7% at long range, which is the inverse of the crystal's electronic permittivity, and is half way between at 0.4 Å.", "At each structure's end our DFT code searched for a lower electronic state, with the net spin free. The atoms were held in that search, so it can miss a state that is lower only once they have moved. For the states that count it found none more than 0.03 eV lower.", "With r²SCAN+rVV10, VASP also relaxed the states that are stable or nearly so in a larger supercell, of 128 atoms whose images lie 17.3 Å apart, and corrected them likewise. That changed their energies by +0.38 eV at +1, +0.09 eV at 0 and +0.04 eV at −1. In that cell they and the perfect crystal were last relaxed with four k-points in place of one, which by itself changed their energies by up to 0.18 eV. But at 0 the run with four can't be used, as it didn't finish, moved the far atoms too or brought one of the defect's levels into a band. So the energy there is less sure, and takes that change from the nearest charge that has its own. DD-RSH-CAM wasn't run in that cell, and its energies at those charges are given the same changes. A still larger cell might move a level by up to as much again, either way. Any other charge takes the change of the nearest one that was repeated.", "As the Fermi level rises through the gap, the defect's charge goes from +1 to −1. (+1/−1) lies 0.05 eV above the valence-band top and 0.97 eV below the conduction-band bottom. It takes more than one electron at once, but there the charge 0 lies 0.03 eV higher by a hydrogen-like estimate, so near that a negative U isn't shown.", "Counting from the valence-band top, the study from r²SCAN+rVV10's energies, in HSE06's gap of 0.9 eV, has (+1/−1) at 0.05 eV. That puts (+1/−1) 0.82 eV below HSE06's conduction-band bottom.", "At a charge of −1, it has 2 Ga at 2.18 to 2.26 Å. At a charge of +1, it has 1 Ga at 1.90 Å and 1 Sb at 2.09 Å.", "The defect's own relaxation in DD-RSH-CAM gained 0.06 eV at +1, 0.05 eV at 0 and 0.01 eV at −1."]}, "run_times": ["HSE06 single point, with a search for lower states, in our DFT code (54 atoms): 541 s on 8 vCPUs (AMD EPYC).", "HSE06 relaxation, with a search for lower states, in our DFT code, 4 runs (54 to 55 atoms): 648 to 2,113 s each on 8 vCPUs (AMD EPYC, Intel Xeon).", "HSE06 band edges of the host in our DFT code (2 atoms): 9 s on 16 vCPUs (Intel Xeon).", "DD-RSH-CAM single point, with a search for lower states, in our DFT code (54 atoms): 728 s on 8 vCPUs (AMD EPYC).", "DD-RSH-CAM relaxation, with a search for lower states, in our DFT code, 4 runs (54 to 55 atoms): 572 to 1,571 s each on 8 vCPUs (AMD EPYC, Intel Xeon).", "DD-RSH-CAM band edges of the host in our DFT code (2 atoms): 18 s on 16 vCPUs (Intel Xeon).", "HSE06 single point of a reference in our DFT code (2 atoms): 5 s on 8 vCPUs (AMD EPYC).", "r²SCAN+rVV10 single point, with a search for lower states, in our DFT code, 3 runs (54 to 55 atoms): 59 to 74 s each on 8 vCPUs (AMD EPYC).", "r²SCAN+rVV10 single point of a reference in our DFT code (2 atoms): 4 s on 8 vCPUs (AMD EPYC)."]}